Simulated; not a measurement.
{"formula": "Cs3Ca2I7", "space_group": "I4/mmm", "property": "refractive index and optical absorption", "method": {"name": "r²SCAN+rVV10 by independent particles, moved to HSE06's gap, without excitons, local fields, phonons or spin–orbit coupling", "program": "dft", "known_error": "In our tests on 54 crystals with direct gaps over 1.2 eV, it missed the refractive index measured below the gap by 3% on average, while Abbe numbers were about a quarter too high, and absorption near the edge was often only half the measured."}, "notes": ["If p, d or f levels of I form a band edge, spin–orbit coupling mixes them, which can brighten a weak or forbidden transition, though not one that parity forbids.", "The onsets rest on HSE06's gap, which is too narrow in such halides, and leave out excitons, which lower a real edge and so take back part of that error. In our tests on five, that gap lay from 1.5 eV under the measured edge of absorption to 0.3 above it.", "The remaining notes are on the crystal's structure and ground state.", "The gap of a halide in r²SCAN+rVV10 is typically 25 to 35% too narrow, by our tests.", "With spin–orbit coupling a gap in r²SCAN+rVV10 is usually too narrow, so it needn't be nearer the real one than the gap without."], "caution": "Some of these results are doubtful; see the notes after them.", "structure": {"cell": {"a": 6.083, "c": 31.029}, "sites": [["Cs", "2a", 0, 0, 0], ["Cs", "4e", 0, 0, 0.1796], ["Ca", "4e", 0, 0, 0.3996], ["I", "2b", 0, 0, 0.5], ["I", "4e", 0, 0, 0.3011], ["I", "8g", 0, 0.5, 0.0947]], "relaxed_in": "r²SCAN+rVV10", "starting_structure": "a calculated one from the Alexandria database"}, "values": {"refractive_index_at_long_wavelengths": 1.81, "electronic_permittivity": 3.26, "refractive_index_at_589_nm": 1.85, "refractive_index_at_589_nm_by_polarisation": {"across c": 1.85, "along c": 1.86}, "birefringence_at_long_wavelengths": 0.005, "birefringence_at_589_nm": 0.006, "abbe_number": 25, "onset_of_direct_absorption_at_1_per_μm_eV": 5.28, "onset_above_band_gap_eV": 0.54, "onset_of_direct_absorption_at_10_per_μm_eV": 5.4, "direct_absorption_at_589_nm_per_μm": 0, "efficiency_of_an_ideal_solar_cell_0.5_μm_thick_by_direct_absorption_percent": 0.0}, "ground_state": {"method": "r²SCAN+rVV10", "program": "dft", "energy_above_hull_meV_per_atom": 25, "magnetic_order": "none"}, "notes_on_the_results": {"notes": ["Every transition is moved up by 0.66 eV, which makes the least direct gap 4.98 eV, as in HSE06. The band gap in HSE06 is 4.74 eV, and without phonons nothing is absorbed between the two.", "The transition across r²SCAN+rVV10's least direct gap, at Γ, is weak: its Kane energy 2|p|²/m is 0.28 eV, as a mean over polarisations (0.42 across c and 0.00 along c). That is summed over the 3 transitions within about 0.03 eV of the lowest. The first transition at that point whose mean Kane energy is 1 eV or more lies 0.32 eV higher.", "The polarisations' onsets lie close together: their spread, from where one reaches 1 per μm to where all do, is 0.03 eV.", "Up to 12 eV, the mean ε₂, smoothed by 0.1 eV, has peaks of 4.7 at 6.1 eV and 6.4 at 8.2 eV.", "Spin–orbit coupling, which is left out, narrows the least direct gap by 0.35 eV, and may move the onsets by as much."]}, "run_times": {"this_property": ["HSE06 single point with band energies (12 atoms, 9 k-points, bands at 5 k-points): 32 s on 16 vCPUs (Intel Xeon).", "r²SCAN+rVV10 single point with independent-particle optics (12 atoms, 49 k-points, 187 bands, k·p interpolation between the k-points): 2.8 min on 4 vCPUs (Intel Xeon).", "r²SCAN+rVV10 single point with independent-particle optics (12 atoms, 49 k-points, 1 k-point for the optics, 52 empty bands): 69 s on 4 vCPUs (Intel Xeon).", "Together these used 24 vCPU-minutes."]}}